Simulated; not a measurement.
{"formula": "La2Ce3YN6", "space_group": "C2/m", "property": "orbital make-up of the electronic states", "method": {"name": "r²SCAN, with Löwdin's projections of the states", "program": "our DFT code", "known_error": "In our tests on 61 crystals, our DFT code and VASP agreed within 0.05 eV on a centre and 1 point on a share nine times in ten, but another choice of orbitals often changes a share by 10 to 60% of itself, and typically moves a centre by 0.1 eV, or by 0.3 for an early metal's d and 0.7 for a metal's p."}, "notes": ["Our DFT code projects the states on free atoms' orbitals, made orthogonal by Löwdin's method, and our own script averages over energy, so counts and shares are approximate.", "A shell's centre is the mean energy of the middle 80% of its filled states, over all its element's atoms, and its marks are the means around their 10% and 90% points. Its count includes its share of the bonds, so a formally empty shell has one too.", "What a shell has below the lowest energy that is counted, as in the 2s bands of N, O and F, is left out, so its count can be short.", "Energies are from the Fermi level, and states are counted down to −12 eV. A shell may have gaps between its marks, so its centre is a mean and needn't be a level. Weight in a distant band can pull a mark far out, and the centre too.", "Densities of states are of both spins, and are converged to about 5%, except beside narrow peaks and in dips. Those at the Fermi level are averaged over about 0.1 eV, so beside a steep edge they take in its tail.", "The rest of the states lies in shells that aren't named, such as most elements' outer s, or in no orbital, as between the atoms. Most metals' empty p shells aren't projected on, so their neighbours' counts and shares take in part of that weight.", "The d shells of La, Ce and Y are wide enough to take in part of the neighbours' states, so their weight in the filled states and at the Fermi level can be too high.", "The f shell of La is empty in the free atom, so its count is mixed in from other states, and its weight in the filled states and at the Fermi level depends much on the projection.", "These states are calculated without spin–orbit coupling, which would split Ce 4f.", "The remaining notes are on the crystal's structure and ground state.", "r²SCAN leaves the 4f electron of trivalent Ce at the Fermi level, which can make an insulator a metal. A partly filled 4f shell has several states in r²SCAN, and a calculation can end in one that is up to 0.1 eV per atom above the lowest.", "r²SCAN can give a metal moments that are too large, or that the real one lacks, and can choose the wrong order."], "caution": "The crystal's structure or ground state is in some doubt; see the notes after the results.", "values": {"filled_shells": {"La 5d": {"electrons_per_atom": 1.5, "centre_eV": -2.62, "lower_mark_eV": -3.9, "upper_mark_eV": -0.5}, "La 4f": {"electrons_per_atom": 0.2, "centre_eV": -2.41, "lower_mark_eV": -3.5, "upper_mark_eV": -1.1}, "Ce 5d": {"electrons_per_atom": 1.6, "centre_eV": -2.85, "lower_mark_eV": -3.9, "upper_mark_eV": -1.0}, "Ce 4f": {"electrons_per_atom": 1.0, "centre_eV": -1.07, "lower_mark_eV": -2.9, "upper_mark_eV": -0.1}, "Y 4d": {"electrons_per_atom": 1.4, "centre_eV": -2.65, "lower_mark_eV": -3.7, "upper_mark_eV": -0.9}, "N 2p": {"electrons_per_atom": 4.0, "centre_eV": -2.71, "lower_mark_eV": -3.7, "upper_mark_eV": -1.8}}, "states_at_the_fermi_level_per_eV_per_atom": 0.56, "mean_states_per_eV_per_atom_in_ranges_from_the_fermi_level": {"−1.5 to 0 eV": 0.19, "−0.3 to 0 eV": 0.55, "0 to 0.3 eV": 0.56, "0 to 1.5 eV": 2.0}, "shares_at_the_fermi_level_percent": {"Ce 4f": 75, "La 5d": 10, "Ce 5d": 8, "Y 4d": 3, "N 2p": 3, "La 4f": 1, "the rest": 1}, "states_at_the_fermi_level_per_eV_per_atom_of_its_element": {"La 5d": 0.33, "La 4f": 0.031, "Ce 5d": 0.18, "Ce 4f": 1.66, "Y 4d": 0.22, "N 2p": 0.029}}, "structure": {"cell": {"a": 6.271, "b": 10.868, "c": 6.253, "beta": 109.47}, "sites": [["La", "4g", 0, 0.167, 0], ["Ce", "2c", 0, 0, 0.5], ["Ce", "4h", 0, 0.3355, 0.5], ["Y", "2b", 0, 0.5, 0], ["N", "4i", 0.268, 0, 0.2609], ["N", "8j", 0.2454, 0.341, 0.2587]], "relaxed_in": "r²SCAN", "starting_structure": "a calculated one from the Alexandria database"}, "ground_state": {"method": "r²SCAN", "program": "our DFT code", "energy_above_hull_meV_per_atom": 18, "magnetic_order": "antiferromagnetic", "kind_of_order_is_decided_in_this_method": false}, "notes_on_the_results": {"notes": ["Within 1.5 eV of the Fermi level the density of states, per eV and atom and averaged over about 0.1 eV, is highest (4.37) at +1.20 eV. It stays above half of that from +0.78 to +1.38 eV. Unaveraged, it is under 0.002, as in a gap or a very light band, from about −1.22 to −0.97 eV.", "The remaining notes are on the crystal's structure and ground state.", "The magnetic order is undecided, since the lowest states are too close to rank with confidence."]}, "run_times": {"this_property": ["Our DFT code, r²SCAN single point with density of states (24 atoms, 147 k-points, 864-point k-mesh for the density of states, spin-polarised): 6.1 min on 16 vCPUs (Intel Xeon)."]}}